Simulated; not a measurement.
{"formula": "Y3In3TiTe8", "space_group": "R-3m", "property": "orbital make-up of the electronic states", "method": {"name": "r²SCAN+rVV10, with Löwdin's projections of the states", "program": "our DFT code", "known_error": "In our tests on 61 crystals, our DFT code and VASP agreed within 0.05 eV on a centre and 1 point on a share nine times in ten, but another choice of orbitals often changes a share by 10 to 60% of itself, and typically moves a centre by 0.1 eV, or by 0.3 for an early metal's d and 0.7 for a metal's p."}, "notes": ["Our DFT code projects the states on free atoms' orbitals, made orthogonal by Löwdin's method, and our own script averages over energy, so counts and shares are approximate.", "A shell's centre is the mean energy of the middle 80% of its filled states, over all its element's atoms, and its marks are the means around their 10% and 90% points. Its count includes its share of the bonds, so a formally empty shell has one too.", "Energies are from the Fermi level, and states are counted down to −17 eV. A shell may have gaps between its marks, so its centre is a mean and needn't be a level. Weight in a distant band can pull a mark far out, and the centre too.", "Densities of states are of both spins, and are converged to about 5%, except beside narrow peaks and in dips. Those at the Fermi level are averaged over about 0.1 eV, so beside a steep edge they take in its tail.", "The rest of the states lies in shells that aren't named, such as most elements' outer s, or in no orbital, as between the atoms. Most metals' empty p shells aren't projected on, so their neighbours' counts and shares take in part of that weight.", "The d shell of Y is wide enough to take in part of the neighbours' states, so its weight in the filled states and at the Fermi level can be too high.", "These states are calculated without spin–orbit coupling, which would split In 5p and Te 5p.", "The remaining notes are on the crystal's structure and ground state.", "r²SCAN+rVV10 can give a metal moments that are too large, or that the real one lacks, and can choose the wrong order."], "caution": "The crystal's structure or ground state is in some doubt; see the notes after the results.", "structure": {"cell": {"a": 8.545, "c": 23.567}, "sites": [["Y", "9d", 0.5, 0, 0.5], ["In", "9e", 0.5, 0, 0], ["Ti", "3b", 0, 0, 0.5], ["Te", "6c", 0, 0, 0.2431], ["Te", "18h", 0.1556, 0.8444, 0.5722]], "relaxed_in": "r²SCAN+rVV10", "starting_structure": "a calculated one from the Alexandria database"}, "values": {"filled_shells": {"Y 4d": {"electrons_per_atom": 1.9, "centre_eV": null, "lower_mark_eV": null, "upper_mark_eV": -1.1}, "In 5s": {"electrons_per_atom": 1.8, "centre_eV": -3.8, "lower_mark_eV": -6.5, "upper_mark_eV": -0.7}, "In 5p": {"electrons_per_atom": 1.2, "centre_eV": null, "lower_mark_eV": null, "upper_mark_eV": -2.2}, "Ti 3d": {"electrons_per_atom": 2.7, "centre_eV": -2.25, "lower_mark_eV": -4.9, "upper_mark_eV": -0.5}, "Te 5s": {"electrons_per_atom": 1.7, "centre_eV": -11.33, "lower_mark_eV": -11.9, "upper_mark_eV": -9.8}, "Te 5p": {"electrons_per_atom": 4.5, "centre_eV": -2.88, "lower_mark_eV": -4.8, "upper_mark_eV": -1.4}}, "states_at_the_fermi_level_per_eV_per_atom": 0.13, "mean_states_per_eV_per_atom_in_ranges_from_the_fermi_level": {"−1.5 to 0 eV": 0.33, "−0.3 to 0 eV": 0.11, "0 to 0.3 eV": 0.18, "0 to 1.5 eV": 0.44}, "shares_at_the_fermi_level_percent": {"Ti 3d": 43, "Te 5p": 24, "In 5s": 14, "Y 4d": 12, "In 5p": 3, "Te 5s": 1, "the rest": 3}, "states_at_the_fermi_level_per_eV_per_atom_of_its_element": {"Y 4d": 0.076, "In 5s": 0.088, "In 5p": 0.018, "Ti 3d": 0.82, "Te 5s": 0.003, "Te 5p": 0.056}}, "ground_state": {"method": "r²SCAN+rVV10", "program": "our DFT code", "energy_above_hull_meV_per_atom": 60, "magnetic_order": "ferromagnetic", "kind_of_order_is_decided_in_this_method": false}, "notes_on_the_results": {"notes": ["Part of Y 4d lies far down, among the s bands, which pull its lower mark down to −9.6 eV, and can pull its centre too, which comes out at −3.24 eV, so neither is given as a value.", "Part of In 5p lies far down, among the s bands, which pull its lower mark down to −11.5 eV, and can pull its centre too, which comes out at −5.06 eV, so neither is given as a value.", "Within 1.5 eV of the Fermi level the density of states, per eV and atom and averaged over about 0.1 eV, is highest (0.87) at +1.45 eV. Within 1.5 eV of the Fermi level it is lowest (0.11) at −0.15 eV.", "The remaining notes are on the crystal's structure and ground state.", "The magnetic order is undecided, since the lowest states are too close to rank with confidence.", "In its magnetic order, a distortion shifts atoms by up to 0.02 Å, which is averaged out in the structure that is given."]}, "run_times": {"this_property": ["Our DFT code, r²SCAN+rVV10 single point with density of states (30 atoms, 48 k-points, 336-point k-mesh for the density of states, spin-polarised): 14 min on 16 vCPUs (AMD EPYC)."]}}